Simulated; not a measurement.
{"formula": "Cs4HgSb2", "space_group": "R-3m", "property": "refractive index and optical absorption", "method": {"name": "r²SCAN+rVV10 by independent particles, moved to HSE06's gap, without excitons, local fields, phonons or spin–orbit coupling", "program": "dft", "known_error": "In our tests on 54 crystals with direct gaps over 1.2 eV, it missed the refractive index measured below the gap by 3% on average, while Abbe numbers were about a quarter too high, and absorption near the edge was often only half the measured."}, "notes": ["If p, d or f levels of Hg and Sb form a band edge, spin–orbit coupling mixes them, which can brighten a weak or forbidden transition, though not one that parity forbids, and can shrink the spread between polarisations.", "The onsets share the error of HSE06's gap. In our tests on 150 semiconductors to which it gave 1 to 4 eV, HSE06 missed the measured gap by 0.3 eV on average, and was up to about 1 eV too narrow in ionic ones.", "The remaining notes are on the crystal's structure and ground state.", "Without spin–orbit coupling, a narrow gap in r²SCAN+rVV10 of a compound of Sb, Te, Hg or Tl can be too wide as well as too narrow."], "caution": "Some of these results are doubtful; see the notes after them.", "structure": {"cell": {"a": 6.451, "c": 31.14}, "sites": [["Cs", "6c", 0, 0, 0.2067], ["Cs", "6c", 0, 0, 0.3749], ["Hg", "3a", 0, 0, 0], ["Sb", "6c", 0, 0, 0.0853]], "relaxed_in": "r²SCAN+rVV10", "starting_structure": "a calculated one from the Open Quantum Materials Database"}, "values": {"refractive_index_at_long_wavelengths": 2.4, "electronic_permittivity": 5.77, "refractive_index_at_589_nm": 3.2, "refractive_index_at_589_nm_by_polarisation": {"across c": 2.59, "along c": 4.16}, "birefringence_at_long_wavelengths": 0.611, "birefringence_at_589_nm": 1.577, "abbe_number": null, "onset_of_direct_absorption_at_1_per_μm_eV": 1.94, "onset_above_band_gap_eV": 0.51, "onset_of_direct_absorption_at_10_per_μm_eV": 2.25, "direct_absorption_at_589_nm_per_μm": 2.6, "efficiency_of_an_ideal_solar_cell_0.5_μm_thick_by_direct_absorption_percent": 16.8}, "ground_state": {"method": "r²SCAN+rVV10", "program": "dft", "energy_above_hull_meV_per_atom": 0, "magnetic_order": "none"}, "notes_on_the_results": {"notes": ["Every transition is moved up by 0.36 eV, which makes the least direct gap 1.66 eV, as in HSE06. The band gap in HSE06 is 1.43 eV, and without phonons nothing is absorbed between the two.", "The transition across r²SCAN+rVV10's least direct gap, at Γ, is forbidden or nearly so: its Kane energy 2|p|²/m is under 0.01 eV. The first transition at that point whose mean Kane energy is 1 eV or more lies 0.63 eV higher.", "Some polarisation reaches 1 per μm at 1.93 eV, and at 2.04 eV all of them do, a spread of 0.11 eV. By axis, it is first reached at 1.93 eV across c and 2.04 eV along c.", "Up to 9 eV, the mean ε₂, smoothed by 0.1 eV, has peaks of 10 at 2.6 eV, 10 at 3.7 eV and 4.6 at 6.3 eV.", "Light of 589 nm lies above the direct gap, so the index there is the real part of a complex one, which we haven't tested and which can change fast with the wavelength. The mean index rises by 0.5745 from 656 to 486 nm, for an Abbe number of 3.8, which doesn't count, since the crystal absorbs at or near those wavelengths.", "Sunlight (AM1.5G) offers 31.5 mA/cm² above the band gap of 1.43 eV, of which a film 500 nm thick on a mirror, with no reflection at its front, absorbs 16.3 by direct transitions. With only the radiative loss of a perfect absorber with that gap, a film's efficiency would be 16.8%.", "Spin–orbit coupling, which is left out, narrows the least direct gap by 0.17 eV, and may move the onsets by as much. The absorption at 589 nm could then be much stronger."]}, "run_times": {"this_property": ["HSE06 single point with band energies (7 atoms, 49 k-points, bands at 5 k-points): 22 s on 16 vCPUs (AMD EPYC).", "r²SCAN+rVV10 single point with independent-particle optics (7 atoms, 49 k-points, 104 bands, k·p interpolation between the k-points): 50 s on 4 vCPUs (AMD EPYC).", "r²SCAN+rVV10 single point with independent-particle optics (7 atoms, 49 k-points, 1 k-point for the optics, 15 empty bands): 26 s on 4 vCPUs (AMD EPYC).", "Together these used 11 vCPU-minutes."]}}